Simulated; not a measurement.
{"material": "A free film of polar orthorhombic (Pca2₁) ZrO2 with (101) faces, 6 layers of cations thick, at its crystal's own lattice, with 1 × (F⁻ added on the polarisation's positive face and O replaced by F on its negative one) in the cell", "series": ["A free film of polar orthorhombic (Pca2₁) ZrO2 with (101) faces, at its crystal's own lattice, with 1 × (F⁻ added on the polarisation's positive face and O replaced by F on its negative one) in the cell. What changes is the thickness.", "A free film of polar orthorhombic (Pca2₁) ZrO2 with (101) faces, 6 layers of cations thick, at its crystal's own lattice. What changes is what cancels the polarisation's bound charge.", "A free film of a compound in the phase polar orthorhombic (Pca2₁) with (101) faces, 6 layers of cations thick, at its crystal's own lattice, with 1 × (F⁻ added on the polarisation's positive face and O replaced by F on its negative one) in the cell. What changes is the compound."], "method": "Plane-wave PAW DFT in VASP 6.6.1, with static nuclei and a 600 eV cutoff, on a neutral periodic film of Zr12O23F2 with 14 Å of vacuum and a dipole correction. It was cut from the crystal's r²SCAN+rVV10 structure (indexed on a cell of 5.273, 5.062 and 5.085 Å at 90.0°, 90.0° and 90.0°), with a face of 5.062 × 7.325 Å at 90.0°. Energies are on a 2×1 k-mesh that is shifted off Γ. Levels are on a 2×2 one with Γ, which can miss a band's edge, and so are HSE06's energies, as differences from r²SCAN+rVV10's. One-shot HSE06 is HSE06's energy and levels on r²SCAN+rVV10's orbitals, without self-consistency. There is no vibrational energy, substrate or electrode. The learned potential PET-MAD, with an electrostatic term of ours, relaxed 768 arrangements of a face on 1 cut of the crystal, with the inside held, and then 45 whole films. It also relaxed 1 start made from the forms that like films take at another thickness or strain, in a smaller cell or in a like compound. With steps from PET-MAD, r²SCAN+rVV10 relaxed 4 structures, and this is the lowest that keeps the phase. The others ended +0.02, +0.10 and +0.21 eV from it. No larger cell was searched, and no other phase unless this film or a like one fell into it. Every atom was free, with no symmetry. The other functionals' values are single points on that structure and on its crystal's. By our own marks, a film keeps its phase if at most a twentieth of its middle layers' bonds break, as few are new, and as vectors they lie within 0.35 Å of the crystal's on average. A bond that moves by over 1.2 Å counts as broken.", "known_errors": ["We have no measured energy for this sort of ending.", "The crystals' ionisation energies in HSE06, one-shot or self-consistent, against 9 from photoemission on oxides and GaN: 7% off on average (our mark is 10%), and 3 are too large in size; the changes between them are 71% off (mark 50%), and 24 of 27 go the right way. This missed our marks.", "A search with twice the effort, from another seed, found a lower form, by over 0.02 J/m², in 3 of 34 films with an ending or moved ions that keep their phase. The largest gain was 0.09 J/m², or 8% of their mean surface energy.", "The records give the forms so found, but a film with no such start may have missed as much.", "In PBEsol, Quantum ESPRESSO's energies for each area differ from VASP's by 1.1% on average, in 82 of our bare films.", "On average over the 319 of our bare ZrO2 films that had both, one-shot HSE06 differs from self-consistent HSE06 by 0.2% in the energy for each area, +0.05 eV (+0.6%) in the ionisation energy and +0.12 eV (+2.4%) in the gap."], "doubts": ["Some of these results are doubtful; see the notes after them."], "thickness_at_the_crystal's_density_nm": 1.1, "r²SCAN+rVV10_phase": "Of the 53 bonds that its middle has as cut, it has broken 0, and it has made 0 new. As vectors they lie 0.17 Å from the crystal's. The coordination there is 6.7. So it keeps its phase.", "energies": {"about": "The film's energy over that of its crystal and the gases, for the area of its two faces, so it's their mean. The cell takes up 2 HF and gives off 1 H2O, as free molecules at 0 K.", "surface_energy_J_per_m2": {"r²SCAN+rVV10": 1.217, "r²SCAN": 0.994, "PBEsol": 0.955, "LDA": 1.157, "one-shot HSE06": 0.926, "HSE06": 0.924, "spread_as_percent_of_the_main_value": 24}, "the_compound's_usual_phase": "monoclinic (P2₁/c)", "the_film's_energy_over_that_phase's_crystal_and_the_gases_meV_per_cation": {"r²SCAN+rVV10": 504.3, "r²SCAN": 433.4, "PBEsol": 420.8, "LDA": 486.5, "one-shot HSE06": 419.7, "HSE06": 419.1}, "its_own_crystal's_part_of_that_meV_per_cation": {"r²SCAN+rVV10": 34.8, "r²SCAN": 50.0, "PBEsol": 52.3, "LDA": 40.1, "one-shot HSE06": 62.4, "HSE06": 62.7}, "energy_of_the_change_from_the_bare_film_eV": {"for": "each pair of charges", "r²SCAN+rVV10": -3.872, "r²SCAN": -3.804, "PBEsol": -3.448, "LDA": -3.534, "one-shot HSE06": -3.541, "HSE06": -3.537, "methods_agree_on_the_sign": "yes"}}, "r²SCAN+rVV10_stress": {"about": "The film's stress beyond its crystal's, as the mean of its two faces. It's positive where a face would shrink, and x is along the cell's first axis.", "surface_stress_N_per_m": {"xx": 0.3, "yy": 4.72, "xy": -0.58}}, "r²SCAN+rVV10_polarisation": {"the_crystal's_bound_charge_by_formal_charges": "0.91 e on each face of the cell (39 μC/cm²), positive on the bottom", "opposite_charge_of_the_moved_ions_e": 1, "cations'_mean_shift_against_the_anions_along_x_y_and_the_normal_A": {"in_the_crystal": [0.0, -0.201, -0.208], "in_the_film's_middle": [0.0, -0.23, -0.246]}, "about_that_shift": "The film's is the crystal's, plus the mean change in each middle cation's offset from the centre of the 8 anions that are its nearest in the unstrained crystal.", "that_shift_in_the_middle_along_the_crystal's_as_percent_of_it": 116}, "levels_eV": {"the_top's_vacuum_over_the_bottom's": {"r²SCAN+rVV10": 0.77, "r²SCAN": 0.77, "PBEsol": 0.73, "LDA": 0.73, "HSE06": 0.8}, "about_the_edges": "Against the vacuum beside each face. The film's own edges are its last filled and first empty levels, wherever in the film they lie. The crystal's edges are those of the bulk, placed by the mean potential at the middle layers' cations, so they leave out surface states and confinement.", "the_film's_own_edges": {"r²SCAN+rVV10": {"top": {"ionisation_energy": 7.49, "electron_affinity": 3.42}, "bottom": {"ionisation_energy": 6.71, "electron_affinity": 2.65}, "gap": 4.06}, "one-shot HSE06": {"top": {"ionisation_energy": 8.24, "electron_affinity": 2.98}, "bottom": {"ionisation_energy": 7.46, "electron_affinity": 2.2}, "gap": 5.26}, "HSE06": {"top": {"ionisation_energy": 8.25, "electron_affinity": 3.06}, "bottom": {"ionisation_energy": 7.45, "electron_affinity": 2.26}, "gap": 5.19}}, "the_crystal's_edges": {"r²SCAN+rVV10": {"top": {"ionisation_energy": 7.72, "electron_affinity": 3.33}, "bottom": {"ionisation_energy": 6.94, "electron_affinity": 2.56}, "gap": 4.38}, "one-shot HSE06": {"top": {"ionisation_energy": 8.46, "electron_affinity": 2.86}, "bottom": {"ionisation_energy": 7.69, "electron_affinity": 2.08}, "gap": 5.6}, "HSE06": {"top": {"ionisation_energy": 8.45, "electron_affinity": 2.95}, "bottom": {"ionisation_energy": 7.66, "electron_affinity": 2.15}, "gap": 5.5}}, "change_in_the_crystal's_ionisation_energy_from_the_bare_film_as_the_faces'_mean": {"r²SCAN+rVV10": 0.76, "one-shot HSE06": 0.76, "HSE06": 0.78, "methods_agree_on_the_sign": "yes"}}, "r²SCAN+rVV10_structure": {"about": "Coordinations are Hoppe's effective ones, with their weighted bond lengths. An anion's charge is Bader's, with its hydrogens'. A face's anions are those down to 1.2 Å under its outer layer of cations.", "space_group_within_0.05_A": "P1", "its_cut_leaves_two_like_faces": false, "the_crystal": {"coordination": 6.8, "bond_A": 2.148, "bader_charge_e": 2.68, "anions": ["4 O on 3 cations at 2.12 Å, -1.33 e", "4 O on 4 cations at 2.19 Å, -1.35 e"]}, "layers_of_cations_from_the_top": {"coordination": [5.1, 6.5, 6.7, 6.8, 6.6, 5.1], "bond_A": [2.058, 2.145, 2.149, 2.158, 2.166, 2.075], "bader_charge_e": [2.64, 2.68, 2.68, 2.68, 2.67, 2.63]}, "spacings_between_them_A": [1.645, 1.942, 1.806, 1.852, 1.671], "their_changes_from_the_crystal's_percent": [-10.1, 6.1, -1.3, 1.2, -8.7], "each_face's_anions_and_any_foreign_ones_inside": {"top": ["1 F on 1 cation at 1.92 Å, -0.71 e", "4 O on 3 cations at 2.13 Å, -1.32 e"], "bottom": ["1 F on 2 cations at 2.26 Å, -0.78 e", "1 O on 2 cations at 2.03 Å, -1.27 e", "3 O on 3 cations at 2.17 Å, -1.32 e"]}, "cell_A": [[5.062, 0.0, 0.0], [0.0, 7.325, 0.0], [0.0, 0.0, 25.9]], "fractional_positions": {"F": "0.7937 0.7419 0.7299; 0.8871 0.1352 0.2862", "O": "0.4873 0.0214 0.6600; 0.9754 0.0553 0.6532; 0.5514 0.5199 0.6515; 0.0613 0.7271 0.6201; 0.9471 0.3494 0.5867; 0.4476 0.2494 0.5846; 0.5156 0.7833 0.5824; 0.9139 0.0043 0.5471; 0.5465 0.5063 0.5175; 0.0743 0.6309 0.5165; 0.4588 0.0297 0.5085; 0.0839 0.2655 0.4790; 0.9162 0.9056 0.4462; 0.4568 0.7687 0.4461; 0.5461 0.2813 0.4367; 0.9118 0.5376 0.4153; 0.0750 0.1919 0.3765; 0.4439 0.5530 0.3726; 0.5455 0.0242 0.3666; 0.0984 0.8321 0.3514; 0.8656 0.5329 0.3144; 0.4082 0.3119 0.2995; 0.3650 0.8141 0.2701", "Zr": "0.7309 0.7960 0.6585; 0.7029 0.2585 0.6441; 0.2353 0.9950 0.5936; 0.2760 0.5278 0.5819; 0.7335 0.2440 0.5151; 0.7246 0.7840 0.5105; 0.2656 0.5038 0.4502; 0.2684 0.0421 0.4360; 0.7503 0.7633 0.3827; 0.7212 0.3132 0.3604; 0.2538 0.0480 0.3081; 0.2445 0.5870 0.3060"}}, "notes_on_the_results": {"doubts": ["The bare film that its change counts from is only metastable, 0.08 J/m² over one that has left the phase, in r²SCAN+rVV10."]}, "run_times": ["a search of the faces with the learned potential PET-MAD, 5 runs (36 to 37 atoms): 207 to 522 s each on 16 vCPUs (AMD EPYC, Intel Xeon).", "relaxations with the learned potential PET-MAD, 5 runs (36 to 37 atoms): 30 to 80 s each on 8 vCPUs (AMD EPYC, Intel Xeon).", "a film's PBEsol single point in Quantum ESPRESSO (36 atoms): 325 s on 16 vCPUs (Intel Xeon).", "a crystal's PBEsol single point in Quantum ESPRESSO (12 atoms): 54 s on 8 vCPUs (AMD EPYC)."]}